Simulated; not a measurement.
{"formula": "CaCd2NpO6", "space_group": "R3", "property": "Bader charges", "method": {"name": "r²SCAN+U (U = 1 eV on Np), with Bader's analysis of the density", "program": "our DFT code", "known_error": "In our tests on over 100 crystals, our DFT code's and VASP's mean charges of an element differed by 0.01 e in the median, and by about 0.3 e at most, in perchlorates, where our DFT code's match a calculation with all the electrons."}, "notes": ["A Bader charge is not an oxidation state: in a salt it's usually smaller, and in an alloy it also counts how the atoms share the space.", "Our own script averages the atoms' charges, and gives any maximum of the density on a bond between two like atoms of a non-metal or metalloid to those atoms.", "The values leave out spin–orbit coupling.", "The remaining notes are on the crystal's structure and ground state.", "The ground state's moments on neptunium are the spins alone, without the orbital moments that spin–orbit coupling brings. The real moments on neptunium, and their order, may be quite different, or they may vanish.", "With spin–orbit coupling a gap in r²SCAN+U is usually too narrow, so it needn't be nearer the real one than the gap without.", "r²SCAN+U can choose the wrong magnetic order, or give one to a crystal that really has none."], "caution": "The crystal's structure or ground state is in some doubt; see the notes after the results.", "structure": {"cell": {"a": 5.696, "c": 15.1}, "sites": [["Ca", "3a", 0, 0, 0], ["Cd", "3a", 0, 0, 0.2145], ["Cd", "3a", 0, 0, 0.7217], ["Np", "3a", 0, 0, 0.5072], ["O", "9b", 0.0137, 0.7233, 0.5932], ["O", "9b", 0.0397, 0.339, 0.1016]], "relaxed_in": "r²SCAN+U (U = 1 eV on Np)", "starting_structure": "a calculated one from the Alexandria database"}, "values": {"mean_charges_e": {"Ca": 1.61, "Cd": 1.32, "Np": 2.82, "O": -1.18}, "mean_basin_volumes_Å3": {"Ca": 11.6, "Cd": 15.4, "Np": 14.0, "O": 14.2}}, "ground_state": {"method": "r²SCAN+U", "program": "our DFT code", "energy_above_hull_meV_per_atom": 34, "magnetic_order": "ferromagnetic", "kind_of_order_is_decided_in_this_method": false}, "notes_on_the_results": {"notes": ["The remaining notes are on the crystal's structure and ground state.", "The magnetic order is undecided, since the lowest states are too close to rank with confidence."]}, "run_times": {"this_property": ["Our DFT code, r²SCAN+U single point with Bader charges (10 atoms, 392 k-points, spin-polarised): 35 s on 16 vCPUs (Intel Xeon)."]}}